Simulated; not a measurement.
{"formula": "La6IrAg2", "space_group": "P2_1/c", "property": "Bader charges", "method": {"name": "r²SCAN, with Bader's analysis of the density", "program": "our DFT code", "known_error": "In our tests on over 100 crystals, our DFT code's and VASP's mean charges of an element differed by 0.01 e in the median, and by about 0.3 e at most, in perchlorates, where our DFT code's match a calculation with all the electrons."}, "notes": ["Sites are numbered by element in the order of the structure's list, and are given only where an element's atoms differ by 0.05 e or more.", "A Bader charge is not an oxidation state: in a salt it's usually smaller, and in an alloy it also counts how the atoms share the space.", "Our own script averages the atoms' charges, and gives any maximum of the density on a bond between two like atoms of a non-metal or metalloid to those atoms.", "Electrons between the atoms, as in an electride, count as an atom's unless the density has a maximum there.", "The values leave out spin–orbit coupling."], "caution": "The crystal's structure or ground state is in some doubt; see the notes after the results.", "values": {"mean_charges_e": {"La": 0.89, "Ir": -2.05, "Ag": -1.66}, "charges_of_unlike_sites_e": {"La1": 0.93, "La2": 0.81, "La3": 0.95}, "mean_basin_volumes_Å3": {"La": 31.9, "Ir": 32.6, "Ag": 36.9}}, "structure": {"cell": {"a": 7.079, "b": 7.767, "c": 12.645, "beta": 121.09}, "sites": [["La", "4e", 0.1161, 0.0287, 0.2536], ["La", "4e", 0.2342, 0.6826, 0.0585], ["La", "4e", 0.3793, 0.1926, 0.0604], ["Ir", "2a", 0, 0, 0], ["Ag", "4e", 0.3229, 0.1032, 0.7651]], "relaxed_in": "r²SCAN", "starting_structure": "a calculated one from the Alexandria database"}, "ground_state": {"method": "r²SCAN", "program": "our DFT code", "energy_above_hull_meV_per_atom": 56, "magnetic_order": "ferromagnetic", "kind_of_order_is_decided_in_this_method": false}, "notes_on_the_results": {"notes": ["The remaining notes are on the crystal's structure and ground state.", "The magnetic order is undecided, since the lowest states are too close to rank with confidence. DFT often gives a metal weak moments that the real one lacks, so this one's may not be real."]}, "run_times": {"this_property": ["Our DFT code, r²SCAN single point with Bader charges (18 atoms, 168 k-points, spin-polarised): 3.4 min on 16 vCPUs (Intel Xeon)."]}}